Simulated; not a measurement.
{"conductor": "Ru (hcp)", "boundary": "(11-24)[1-100] symmetric tilt boundary", "disorientation_deg": 76, "guest": "Ni", "series": ["The resistance that guests add to the (11-24)[1-100] symmetric tilt boundary of Ru (hcp)", "The resistance that Ni adds to conductors' grain boundaries"], "method": "Landauer transmission at zero bias between two semi-infinite perfect crystals, from plane-wave PAW DFT in our DFT code, in r²SCAN, PBEsol and LAK (the meta-GGA of Lebeda, Aschebrock and Kümmel), all on one structure. The junction's potential comes from a slab of 118 atoms, with about 15 Å or more of each crystal, k-points that span 38 Å or more, a Gaussian smearing of 0.1 eV and no search for lower electronic states. Each crystal's potential comes from a bulk run of its own. The plane waves fade out smoothly around 480 eV in r²SCAN, 360 eV in PBEsol and 570 eV in LAK. The conductance per area, G, is averaged over the electrons' energies at 300 K, with the atoms at rest, and is summed over 646 inequivalent k-points in r²SCAN, which the program refined. With G₁ and G₂ the perfect crystals' ballistic conductances, the specific resistance is 1/G − (1/G₁ + 1/G₂)/2, a formula that takes the arriving electrons' directions to be randomised. 1 fΩ m² is 10⁻¹⁵ Ω m². Those sizes and methods are of the cell with 3.1 guests per nm². The clean boundary has the same cutoffs, in its own repeat.", "structure_found_by": "The clean boundary is flat, ordered and at 0 K. 1,062 trials on interatomic potentials, ranked by the learned potential PET-MAD, proposed its forms. r²SCAN relaxed the best in a periodic bicrystal, whose boundaries are about 13 Å apart, and this is the lowest that ended soundly, or the simplest that ties with it. It was then set between two perfect crystals at r²SCAN's lattice, which were held at the offset of that bicrystal's grains, and r²SCAN relaxed the 20 Å between them again, in a slab with about 7 Å or more of each. At 1.55 guests per nm², a learned potential proposed the guest's sites, r²SCAN relaxed 6 of them, and the lowest sound one was taken. Each denser cell starts from that site in a smaller repeat, with no new search, so it needn't be the lowest form at its coverage, and whether it would form wasn't calculated. Every cell was relaxed as a bicrystal with guests at one of its two boundaries, whose grains could part and slide, and then between perfect crystals as the clean one was. The guests are an ordered array, and not a random one. The dilute guest had no moment over 0.1 μB, so no cell has spin.", "tests": "On 15 ordered grain boundaries in 11 conductors, 25 Å of each crystal in the slab changed the resistance by at most 0.5%. Relaxing a region about 10 Å thicker around each of those boundaries changed its resistance by at most 2%. As a second code, SIESTA with TBtrans repeated 200 of our smaller ordered boundaries in PBEsol, on the same structures and by the same formula. Of those, 95 had a guest, and 183 were drawn at random. It gave no result on 2 more. Our DFT code's whole resistance differed from SIESTA's by a median 1.3%, and by at most 20%. In seven null tests, in which the guest was the host's own atom in a shaken supercell, the resistance came within 1.5% of the clean boundary's, and our margin for a real change is twice that. Without the refined run, what the guests add in the main method moved by a median 0.2% of the clean boundary's resistance, and by at most 3%, in 51 cells of 19 cases. A null test at copper's coherent twin was then 3.6% off, so without that run the margin is 7% at a boundary that reflects under a tenth.", "lab_check": "We found no usable measurement of what a known amount of an impurity adds to a boundary's resistance. On elemental metals' clean boundaries this method missed its lab check, as in earlier studies, since real polycrystals resisted up to several times as much.", "the_dilute_site": {"about": "In r²SCAN, PBEsol and RPBE, on r²SCAN's structures, scaled to each method's lattice, at a fixed length and at 0 K. A negative energy favours the boundary over the guest's lowest site in the bulk. In 20 tests, twice the area moved such an energy by about 0.04 eV on average (3 to 6% of the mean size), and by 0.2 eV at most. The lab check above isn't of these energies.", "sort": "in place of Ru", "distance_from_the_boundary's_plane_A": 1.2, "segregation_energy_eV": {"r²SCAN": -0.37, "PBEsol": -0.41, "RPBE": -0.34}}, "by_coverage": [{"guests_per_nm2": 1.55, "guests'_spacing_along_their_rows_and_between_those_A": [8.3, 7.7], "doubts": ["Some of these results are doubtful; see the notes after them."], "results": {"r²SCAN": {"specific_resistance_fOhm_m2": 0.74, "conductance_per_fOhm_m2": 0.7653, "perfect_crystal's_ballistic_conductance_per_fOhm_m2": 1.76, "percent_of_channels_reflected": 56.6, "program's_estimate_of_the_k_sum's_error_in_the_conductance_percent": 0.8}, "PBEsol": {"specific_resistance_fOhm_m2": 0.74, "conductance_per_fOhm_m2": 0.7631, "perfect_crystal's_ballistic_conductance_per_fOhm_m2": 1.75, "percent_of_channels_reflected": 56.5, "program's_estimate_of_the_k_sum's_error_in_the_conductance_percent": 0.9}, "LAK": {"specific_resistance_fOhm_m2": 0.745, "conductance_per_fOhm_m2": 0.763, "perfect_crystal's_ballistic_conductance_per_fOhm_m2": 1.77, "percent_of_channels_reflected": 56.9, "program's_estimate_of_the_k_sum's_error_in_the_conductance_percent": 0.9}}, "clean_boundary's_specific_resistance_fOhm_m2": {"r²SCAN": 0.743, "PBEsol": 0.741, "LAK": 0.749}, "added_resistance_fOhm_m2": {"r²SCAN": -0.003, "PBEsol": -0.001, "LAK": -0.004}, "added_as_percent_of_the_clean": {"r²SCAN": 0, "PBEsol": 0, "LAK": 0}, "agreement": "The change is within our margin of 3% in every method.", "in_r²SCAN": {"guest's_neighbours_within_1.25_times_its_shortest_bonds_A": {"Ru": [2.31, 2.48, 2.51, 2.56, 2.57, 2.62, 2.63, 2.76, 2.79, 2.8]}, "widening_over_the_clean_boundary_A": -0.04, "grains'_slide_from_the_start_A": 0.0, "largest_change_in_a_distance_under_3.5_A_from_the_start_A": 0.01, "guest's_Bader_charge_e": -0.02}, "notes_on_the_results": {"doubts": ["In r²SCAN and PBEsol and LAK this cell or the clean one lacks the second, refined self-consistent run, so their difference is less sure.", "In the transmission's longer slab r²SCAN leaves a force of 0.17 eV/Å on a relaxed atom."]}}, {"guests_per_nm2": 3.1, "guests'_spacing_along_their_rows_and_between_those_A": [4.7, 6.9], "doubts": ["Some of these results are doubtful; see the notes after them."], "results": {"r²SCAN": {"specific_resistance_fOhm_m2": 0.757, "conductance_per_fOhm_m2": 0.7546, "perfect_crystal's_ballistic_conductance_per_fOhm_m2": 1.76, "percent_of_channels_reflected": 57.2, "program's_estimate_of_the_k_sum's_error_in_the_conductance_percent": 1.0}, "PBEsol": {"specific_resistance_fOhm_m2": 0.758, "conductance_per_fOhm_m2": 0.7523, "perfect_crystal's_ballistic_conductance_per_fOhm_m2": 1.75, "percent_of_channels_reflected": 57.0, "program's_estimate_of_the_k_sum's_error_in_the_conductance_percent": 1.0}, "LAK": {"specific_resistance_fOhm_m2": 0.762, "conductance_per_fOhm_m2": 0.753, "perfect_crystal's_ballistic_conductance_per_fOhm_m2": 1.77, "percent_of_channels_reflected": 57.4, "program's_estimate_of_the_k_sum's_error_in_the_conductance_percent": 0.9}}, "clean_boundary's_specific_resistance_fOhm_m2": {"r²SCAN": 0.743, "PBEsol": 0.741, "LAK": 0.749}, "added_resistance_fOhm_m2": {"r²SCAN": 0.015, "PBEsol": 0.017, "LAK": 0.013}, "added_as_percent_of_the_clean": {"r²SCAN": 2, "PBEsol": 2, "LAK": 2}, "agreement": "The change is within our margin of 3% in every method.", "in_r²SCAN": {"guest's_neighbours_within_1.25_times_its_shortest_bonds_A": {"Ru": [2.29, 2.46, 2.5, 2.53, 2.59, 2.61, 2.63, 2.77, 2.81, 2.82]}, "widening_over_the_clean_boundary_A": -0.08, "grains'_slide_from_the_start_A": 0.04, "largest_change_in_a_distance_under_3.5_A_from_the_start_A": 0.08, "guest's_Bader_charge_e": -0.02}, "notes_on_the_results": {"doubts": ["In r²SCAN and PBEsol and LAK this cell or the clean one lacks the second, refined self-consistent run, so their difference is less sure.", "In the transmission's longer slab r²SCAN leaves a force of 0.17 eV/Å on a relaxed atom."]}}], "the_boundary": {"about": "In r²SCAN, for the clean boundary in the periodic bicrystal. A bond joins atoms within 3.24 Å. An atom is disturbed if its neighbours lie, as a root mean square, over a tenth of the shortest bond from their places in either grain.", "lattice_constants_A": [2.704, 2.704, 4.262], "energy_J_m2": 1.985, "excess_volume_A3_per_A2": 0.33, "repeat's_area_A2": 32.3, "the_boundary's_plane_is": "a mirror", "disturbed_atoms_per_nm2": 31.0, "net_bonds_missing_per_nm2": 18.6, "shortest_distances_A": {"bicrystal": {"Ru–Ru": 2.32}, "bulk": {"Ru–Ru": 2.64}}}, "structure_at_3.1_guests_per_nm2": {"guest's_place_among_the_atoms_between_counted_from_0": 20, "repeat_in_the_plane_A": [[4.6836, 0.0, 0.0], [0.0, 6.8859, 0.0]], "lower_crystal": {"fills_the_heights_below_A": 3.095, "vectors_A": [[4.6836, 0.0, 0.0], [0.0, 6.8859, 0.0], [-2.3418, 1.0619, 0.8369]], "atoms_A": [["Ru", 0.394, 1.194, 6.024], ["Ru", 1.955, -0.126, 7.698]]}, "atoms_between_A": [["Ru", 4.295, 1.435, 3.524], ["Ru", 2.739, 4.878, 3.524], ["Ru", 1.957, 2.507, 4.348], ["Ru", 0.394, 5.951, 4.344], ["Ru", 4.297, 3.567, 5.192], ["Ru", 2.738, 0.128, 5.189], ["Ru", 1.959, 4.636, 6.018], ["Ru", 0.394, 1.191, 6.017], ["Ru", 2.739, 2.241, 6.867], ["Ru", 4.292, 5.681, 6.867], ["Ru", 0.388, 3.31, 7.684], ["Ru", 1.966, 6.761, 7.691], ["Ru", 4.297, 0.909, 8.559], ["Ru", 2.742, 4.367, 8.564], ["Ru", 0.441, 5.413, 9.316], ["Ru", 1.93, 1.997, 9.334], ["Ru", 4.317, 3.052, 10.237], ["Ru", 2.701, 6.51, 10.242], ["Ru", 0.41, 0.714, 11.094], ["Ru", 1.941, 4.152, 11.095], ["Ni", 2.729, 1.732, 11.649], ["Ru", 4.288, 5.175, 11.68], ["Ru", 0.358, 2.698, 12.834], ["Ru", 1.94, 6.199, 12.848], ["Ru", 2.683, 1.742, 13.937], ["Ru", 4.254, 5.161, 13.989], ["Ru", 0.377, 0.706, 14.57], ["Ru", 1.901, 4.145, 14.574], ["Ru", 2.661, 6.496, 15.424], ["Ru", 4.28, 3.032, 15.428], ["Ru", 1.887, 1.974, 16.344], ["Ru", 0.393, 5.415, 16.366], ["Ru", 4.264, 0.913, 17.14], ["Ru", 2.7, 4.36, 17.139], ["Ru", 0.353, 3.302, 17.985], ["Ru", 1.925, 6.75, 17.991], ["Ru", 2.704, 2.232, 18.808], ["Ru", 4.256, 5.676, 18.816], ["Ru", 0.358, 1.183, 19.671], ["Ru", 1.92, 4.627, 19.671], ["Ru", 2.699, 0.123, 20.5], ["Ru", 4.263, 3.564, 20.497], ["Ru", 0.358, 5.94, 21.336], ["Ru", 1.92, 2.497, 21.334], ["Ru", 2.703, 4.868, 22.158], ["Ru", 4.26, 1.426, 22.159]], "upper_crystal": {"fills_the_heights_above_A": 22.591, "vectors_A": [[-4.6836, 0.0, 0.0], [0.0, -6.8859, 0.0], [2.3418, -1.0619, 0.8369]], "atoms_A": [["Ru", 4.262, 5.692, 18.825], ["Ru", 2.701, 7.011, 20.499]]}}, "run_times": ["r²SCAN relaxation between two leads, in our DFT code (78 atoms): 11 s on one H200.", "r²SCAN relaxation of a bicrystal and its third vector, in our DFT code, 2 runs (120 atoms): 58 to 320 s each on 32 vCPUs (Intel Xeon).", "r²SCAN relaxation between two leads, in our DFT code, 2 runs (78 to 156 atoms): 208 to 290 s each on 32 vCPUs (AMD EPYC, Intel Xeon).", "r²SCAN transmission in our DFT code (236 atoms): 356 s on one H100.", "PBEsol transmission in our DFT code (236 atoms): 289 s on one H100.", "LAK transmission in our DFT code (236 atoms): 432 s on one H100.", "r²SCAN transmission in our DFT code, 2 runs (118 atoms): 836 to 1,690 s each on 32 vCPUs (AMD EPYC, Intel Xeon).", "PBEsol transmission in our DFT code, 2 runs (118 atoms): 804 to 1,044 s each on 32 vCPUs (AMD EPYC, AMD EPYC 9755).", "LAK transmission in our DFT code, 2 runs (118 atoms): 1,221 to 2,193 s each on 32 vCPUs (AMD EPYC, Intel Xeon).", "r²SCAN relaxation of a bicrystal and its third vector, in our DFT code, 2 runs (60 atoms): 49 to 91 s each on 16 vCPUs (AMD EPYC, Intel Xeon 6975P-C)."]}